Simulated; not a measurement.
{"formula": "ScCuZn2", "space_group": "Fm-3m", "property": "relaxed structure and formation energy", "method": {"name": "r²SCAN", "program": "dft", "known_error": "On alloys and other crystals with few anions or none in our tests, it missed measured formation enthalpies by 0.05 eV per atom and volumes by 1.5% on average. Its competing phases and elements may have used any of our builds. Put on one zero, their energies agreed within 0.13 meV per atom in nine of ten, but about one magnetic run in fifty ended in another state."}, "notes": ["A learned potential took the relaxation's first steps, and DFT finished it. No distortion of lower symmetry was looked for, except any that an order of spins or orbitals brings, so the crystal may be unstable against one.", "The hull is built from a list of measured and predicted phases of these elements, in the same method. Most of those were relaxed by a learned potential and then loosely by DFT, which in a few left the potential's cell as it was.", "In our tests the cohesive energies of 22 transition metals missed by 0.4 eV per atom on average, and a compound carries its elements' errors in proportion.", "The states at the Fermi level are averaged over about 0.1 eV.", "The formation energy is relative to hcp Sc (ferromagnetic in r²SCAN, unlike the real metal; the moments lower that metal by about 40 meV per Sc atom), fcc Cu and hcp Zn.", "The relaxed crystal is itself among the listed phases, one from the Materials Project."], "values": {"formation_energy_eV_per_atom": -0.276, "energy_above_hull_meV_per_atom": 59, "cohesive_energy_eV_per_atom": 2.99, "band_gap_eV": 0.0, "states_at_fermi_level_per_eV_per_atom": 0.36, "unenhanced_sommerfeld_coefficient_mJ_per_K2_per_mol_of_atoms": 0.85, "density_g_per_cm3": 6.67, "volume_Å3_per_atom": 14.88, "magnetic_order": "none", "dimensions_of_bonding": 3, "is_polar": false, "nearest_neighbours_Å": {"Cu–Zn": 2.68, "Sc–Zn": 2.68}, "neighbours": {"Sc": "8 Zn at 2.68 Å and 6 Cu at 3.10 Å", "Cu": "8 Zn at 2.68 Å and 6 Sc at 3.10 Å", "Zn": "4 Cu at 2.68 Å, 4 Sc at 2.68 Å and 6 Zn at 3.10 Å"}, "lowest_mixture_of_other_formulas": [{"formula": "ScZn2", "space_group": "P6/mmm", "share_of_atoms": 0.45, "formation_energy_eV_per_atom": -0.407, "structure_is_by_analogy": true}, {"formula": "Sc2Cu7Zn3", "space_group": "Cm", "share_of_atoms": 0.343, "formation_energy_eV_per_atom": -0.251, "structure_is_from": "our own calculations"}, {"formula": "Sc6Cu7Zn16", "space_group": "Fm-3m", "share_of_atoms": 0.207, "formation_energy_eV_per_atom": -0.318, "structure_is_by_analogy": true}], "energy_above_that_mixture_meV_per_atom": 59}, "structure": {"cell": {"a": 6.199}, "sites": [["Sc", "4a", 0, 0, 0], ["Cu", "4b", 0.5, 0.5, 0.5], ["Zn", "8c", 0.25, 0.25, 0.25]], "relaxed_in": "r²SCAN", "before_relaxation": {"source": "a calculated one from the Materials Project", "space_group": "Fm-3m", "cell": {"a": 6.206}, "sites": [["Sc", "4a", 0, 0, 0], ["Cu", "4b", 0.5, 0.5, 0.5], ["Zn", "8c", 0.25, 0.25, 0.25]]}}, "notes_on_the_results": {"notes": ["Another structure of this formula, one from Alexandria in space group Cmcm, lies 42 meV per atom below the crystal. That structure has a formation energy of −0.318 eV per atom and 15.5 Å³ per atom, and is listed with 8 atoms in its primitive cell. On its own mesh of k-points, that structure's gap is zero in r²SCAN.", "No lower state came from starting with parallel or opposed spins."]}, "run_times": {"relaxation_and_ground_state": ["The learned potential PET-MAD, first guess at the structure, which DFT may not use (4 atoms): 10 s on 4 vCPUs (AMD EPYC).", "r²SCAN single point, 7 runs: from 4 s (4 atoms, 8×8×8 k-mesh, light settings) to 16 s (8 atoms, 256 k-points, spin-polarised, light settings) on 4 vCPUs (Intel Xeon), summing to 53 s.", "r²SCAN relaxation, 2 runs (4 atoms, 4 steps): 11 s (15×15×15 k-mesh) and 13 s (9×9×9 k-mesh) on 4 vCPUs (Intel Xeon).", "r²SCAN single point with band energies (4 atoms, 9×9×9 k-mesh, bands at 132 k-points): 8 s on 4 vCPUs (Intel Xeon).", "Together these used 6.3 vCPU-minutes."]}}